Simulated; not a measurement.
{"formula": "Li6OF4", "space_group": "Cmcm", "property": "relaxed structure and formation energy", "method": {"name": "r²SCAN", "program": "dft", "known_error": "On oxides and halides in our tests, it missed measured formation enthalpies by 0.07 eV per atom and volumes by 1% on average. Its competing phases and elements may have used any of our builds. Put on one zero, their energies agreed within 0.13 meV per atom in nine of ten, but about one magnetic run in fifty ended in another state."}, "notes": ["A learned potential took the relaxation's first steps, and DFT finished it. No distortion of lower symmetry was looked for, except any that an order of spins or orbitals brings, so the crystal may be unstable against one.", "The hull is built from a list of measured and predicted phases of these elements, in the same method. Most of those were relaxed by a learned potential and then loosely by DFT, which in a few left the potential's cell as it was.", "A label such as Li1 counts that element's sites, in the structure's order.", "The formation energy is relative to bcc Li, O₂ molecules and F₂ molecules.", "Our list of phases has no other structure of this formula, so none was compared.", "The gap in r²SCAN is typically 20 to 30% too narrow, by our tests."], "values": {"formation_energy_eV_per_atom": -2.786, "energy_above_hull_meV_per_atom": 61, "cohesive_energy_eV_per_atom": 4.22, "band_gap_eV": 5.15, "gap_is_direct": false, "least_direct_gap_eV": 5.16, "density_g_per_cm3": 2.47, "volume_Å3_per_atom": 8.17, "magnetic_order": "none", "dimensions_of_bonding": 3, "is_polar": false, "nearest_neighbours_Å": {"Li–O": 1.86, "Li–F": 1.88}, "neighbours": {"Li1": "6 F (4 at 1.99 and 2 at 2.02 Å) [LiF₆ octahedron]", "Li2": "2 O at 1.86 Å and 2 F at 1.92 Å [LiO₂F₂ tetrahedron, angles 98 to 113°]", "Li3": "5 F (2 at 1.96, 2 at 2.00 and 1 at 2.02 Å) and 1 O at 2.41 Å [LiF₅O octahedron]", "Li4": "3 F (1 at 1.88 and 2 at 2.10 Å) and 2 O at 2.00 Å [LiF₃O₂ square pyramid]", "O": "8 Li (2 at 1.86, 4 at 2.00 and 2 at 2.41 Å)", "F1": "6 Li at 1.92 to 2.10 Å", "F2": "6 Li at 1.88 to 2.02 Å"}, "shortest_distances_of_other_pairs_Å": {"Li–Li": 2.18}, "lowest_mixture_of_other_formulas": [{"formula": "LiF", "space_group": "Fm-3m", "share_of_atoms": 0.727, "formation_energy_eV_per_atom": -3.171, "structure_is_from": "the Materials Project"}, {"formula": "Li2O", "space_group": "Fm-3m", "share_of_atoms": 0.273, "formation_energy_eV_per_atom": -1.982, "structure_is_from": "the Materials Project"}], "energy_above_that_mixture_meV_per_atom": 61}, "structure": {"cell": {"a": 2.808, "b": 9.358, "c": 13.673}, "sites": [["Li", "4a", 0, 0, 0], ["Li", "4c", 0, 0.2082, 0.25], ["Li", "8f", 0, 0.2727, 0.5908], ["Li", "8f", 0, 0.4373, 0.1704], ["O", "4c", 0, 0.8383, 0.25], ["F", "8f", 0, 0.0952, 0.1328], ["F", "8f", 0, 0.363, 0.0431]], "relaxed_in": "r²SCAN", "before_relaxation": {"source": "a calculated one from the Alexandria database", "space_group": "Cmcm", "cell": {"a": 2.863, "b": 9.557, "c": 13.983}, "sites": [["Li", "4a", 0, 0, 0], ["Li", "4c", 0, 0.209, 0.25], ["Li", "8f", 0, 0.2725, 0.591], ["Li", "8f", 0, 0.4376, 0.1706], ["O", "4c", 0, 0.839, 0.25], ["F", "8f", 0, 0.0953, 0.1334], ["F", "8f", 0, 0.3631, 0.0431]]}}, "notes_on_the_results": {"notes": ["Through its 0 to 2 O and 2 to 6 F, each Li shares edges with 6 to 12 Li, and corners with 6 to 12 Li (Li–F/O–Li 98 to 178°).", "No moments survive from a start with parallel spins.", "The band gap is indirect, from the zone-boundary point k = (0, 1, 0) to Γ. The least direct gap lies at Γ. Here k is in the reciprocal axes of the conventional cell."]}, "run_times": {"relaxation_and_ground_state": ["The learned potential PET-MAD, first guess at the structure, which DFT may not use (22 atoms): 12 s on 4 vCPUs (AMD EPYC).", "r²SCAN single point, 2 runs (22 atoms): 21 s (54 k-points, spin-polarised) and 25 s (216 k-points) on 4 vCPUs (Intel Xeon).", "r²SCAN relaxation (22 atoms, 54 k-points, 5 steps): 24 s on 4 vCPUs (Intel Xeon).", "r²SCAN single point with band energies (22 atoms, 54 k-points, bands at 86 k-points): 17 s on 16 vCPUs (Intel Xeon).", "r²SCAN single point with band energies (22 atoms, 54 k-points, bands at 16 k-points): 15 s on 4 vCPUs (Intel Xeon).", "Together these used 11 vCPU-minutes."]}}